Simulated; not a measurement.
{"formula": "ScAu", "space_group": "Pnma", "property": "Mössbauer parameters", "of": {"nucleus": "197Au"}, "method": {"name": "r²SCAN", "program": "dft", "known_error": "Those of linear gold(I) were 11 to 38% too small, and those of square-planar gold(III) up to 1.9 mm/s off, most of all where the measured one is near zero."}, "notes": ["Spin–orbit coupling is left out, which can move the gradients at and beside Au. In our tests it moved some heavy elements' by next to nothing, and Bi's in Bi₂Se₃ by over half.", "The line was fitted to shifts from −1.47 to +2.45 mm/s, so one outside that range may be further off."], "caution": "The crystal's structure or ground state is in some doubt; see the notes after the results.", "values": {"sites": {"Au": {"isomer_shift_mm_per_s": null, "quadrupole_splitting_mm_per_s": 2.49, "Vzz_1e21_V_per_m2": 21.9, "asymmetry": 0.67, "Vzz_axis": "at 85° to its shortest bond (to Sc)"}}}, "structure": {"cell": {"a": 6.553, "b": 4.562, "c": 5.364}, "sites": [["Sc", "4c", 0.1867, 0.25, 0.1574], ["Au", "4c", 0.0387, 0.25, 0.6635]], "relaxed_in": "r²SCAN", "starting_structure": "a calculated one from the Alexandria database"}, "ground_state": {"method": "r²SCAN", "program": "dft", "energy_above_hull_meV_per_atom": 8, "magnetic_order": "none"}, "notes_on_the_results": {"notes": ["The parameters are for atoms at rest. Velocities are for the γ ray of 77.3 keV. The splitting has the sign of eQVzz, for the ground level's tabulated quadrupole moment Q of +547 mb (Stone, IAEA, INDC(NDS)-0833, 2021).", "At Au the isomer shift comes out as +6.22 mm/s.", "By Löwdin's projections in the DFT code, Au's d orbitals hold 9.58 electrons, and dxy + dx²−y² − (dxz + dyz)/2 − dz² is −0.03, with z along the axis of Vzz. These counts move charge from anions to cations, so they compare only between sites with like neighbours, and to about 0.03 electron. A positive imbalance makes Vzz more positive, but uneven p orbitals, which aren't counted, often outweigh it.", "The isomer shift is against a source in Pt, from the density at the nucleus by a straight line that is fitted to the measured shifts of 12 sites. It misses those by nearly a fifth of their range, so the shift isn't given as a value.", "The remaining notes are on the crystal's structure and ground state.", "The crystal lies 8 meV per atom above another structure of this formula, one built by analogy with a form of YAu, in space group Cmcm.", "Spin–orbit coupling takes the ground state's density of states at the Fermi level from 0.89 to 0.70 per eV per atom. So large a change may come from a sharp peak, and is then unreliable."]}, "run_times": {"this_property": ["r²SCAN single point with electric field gradients (8 atoms, 2,376 k-points): 81 s on 4 vCPUs (Intel Xeon).", "r²SCAN single point with electric field gradients on a coarser k-mesh as a check (8 atoms, 1,120 k-points): 89 s on 4 vCPUs (Intel Xeon).", "r²SCAN single point (8 atoms, 560 k-points): 33 s on 4 vCPUs (Intel Xeon).", "Together these used 14 vCPU-minutes."]}}